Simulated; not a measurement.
{"formula": "Y3Ni2", "space_group": "R-3", "property": "orbital make-up of the electronic states", "method": {"name": "r²SCAN, with Löwdin's projections of the states", "program": "our DFT code", "known_error": "In our tests on 61 crystals, our DFT code and VASP agreed within 0.05 eV on a centre and 1 point on a share nine times in ten, but another choice of orbitals often changes a share by 10 to 60% of itself, and typically moves a centre by 0.1 eV, or by 0.3 for an early metal's d and 0.7 for a metal's p."}, "notes": ["Our DFT code projects the states on free atoms' orbitals, made orthogonal by Löwdin's method, and our own script averages over energy, so counts and shares are approximate.", "A shell's centre is the mean energy of the middle 80% of its filled states, over all its element's atoms, and its marks are the means around their 10% and 90% points. Its count includes its share of the bonds, so a formally empty shell has one too.", "Energies are from the Fermi level, and states are counted down to −12 eV, or −17 for Y 4d. A shell may have gaps between its marks, so its centre is a mean and needn't be a level. Weight in a distant band can pull a mark far out, and the centre too.", "Densities of states are of both spins, and are converged to about 5%, except beside narrow peaks and in dips. Those at the Fermi level are averaged over about 0.1 eV, so beside a steep edge they take in its tail.", "The rest of the states lies in shells that aren't named, such as most elements' outer s, or in no orbital, as between the atoms. Most metals' empty p shells aren't projected on, so their neighbours' counts and shares take in part of that weight.", "The d shell of Y is wide enough to take in part of the neighbours' states, so its weight in the filled states and at the Fermi level can be too high."], "structure": {"cell": {"a": 8.618, "c": 15.77}, "sites": [["Y", "3a", 0, 0, 0], ["Y", "6c", 0, 0, 0.2085], ["Y", "18f", 0.0244, 0.2582, 0.593], ["Ni", "18f", 0.0229, 0.5989, 0.5614]], "relaxed_in": "r²SCAN", "starting_structure": "a guess, made by putting other elements into a known structure and scaling its cell"}, "values": {"filled_shells": {"Y 4d": {"electrons_per_atom": 2.1, "centre_eV": -1.78, "lower_mark_eV": -3.4, "upper_mark_eV": -0.2}, "Ni 3d": {"electrons_per_atom": 8.9, "centre_eV": -1.99, "lower_mark_eV": -2.7, "upper_mark_eV": -1.3}}, "states_at_the_fermi_level_per_eV_per_atom": 1.07, "mean_states_per_eV_per_atom_in_ranges_from_the_fermi_level": {"−1.5 to 0 eV": 0.89, "−0.3 to 0 eV": 0.94, "0 to 0.3 eV": 1.19, "0 to 1.5 eV": 1.2}, "shares_at_the_fermi_level_percent": {"Y 4d": 65, "Ni 3d": 15, "the rest": 21}, "states_at_the_fermi_level_per_eV_per_atom_of_its_element": {"Y 4d": 1.16, "Ni 3d": 0.39}}, "ground_state": {"method": "r²SCAN", "program": "our DFT code", "energy_above_hull_meV_per_atom": 29, "magnetic_order": "none"}, "notes_on_the_results": {"notes": ["Within 1.5 eV of the Fermi level the density of states, per eV and atom and averaged over about 0.1 eV, is highest (2.86) at the lower end of that range. Within 1.5 eV of the Fermi level it is lowest (0.49) at −0.65 eV.", "The remaining notes are on the crystal's structure and ground state.", "Another structure of this formula, a measured one (COD 2106470) in space group P4_12_12, lies 27 meV per atom below the crystal."]}, "run_times": {"this_property": ["Our DFT code, r²SCAN single point with density of states (15 atoms, 6×6×6 k-mesh, 10×10×10 k-mesh for the density of states): 1.7 min on 16 vCPUs (Intel Xeon)."]}}